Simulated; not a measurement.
{"series": "PtF5*, on the clean faces of conductors", "what_changes": "the face", "about": "These values are gathered from the members' own records, and the series may have further members that aren't given here. A pair of members is compared in the methods that have both. The methods disagree on it if two put it in opposite orders, each by more than any stated margin, and it's otherwise too close to tell if one is within that margin. Signs are counted likewise. A percentage is null where the mean size is within the margin. Agreement between methods doesn't show that they're right.", "quantities": [{"quantity": "the energy of PtF5(g) → PtF5*, in eV", "methods_and_checks": ["Plane-wave PAW DFT. rev-vdW-DF2 made the structures and vibrations, from starts that learned potentials proposed, and r²SCAN+rVV10, optB88-vdW and RPBE are single points on those structures. optB88-vdW is close kin to rev-vdW-DF2, so their agreement shows little, and RPBE has no dispersion, so it binds large fragments too weakly. A star marks what is adsorbed. Each fragment is alone in its cell on a clean face, where a film that grows is crowded and rough. Energies are electronic, with no zero-point energy unless they say so. Against 9 binding energies of H, O and small molecules on Ru, Rh and Ir, derived from measurements, the mean absolute error was 0.33 eV (29% of the mean size) in rev-vdW-DF2, 0.49 (43%) in r²SCAN+rVV10, 0.33 (29%) in optB88-vdW and 0.29 (25%) in RPBE. In rev-vdW-DF2, all of them were too strong. RPBE's error is mostly that of NH₃ and two alkanes, which it binds too weakly or not at all. In rev-vdW-DF2, 7 differences between them of over 0.2 eV (0.61 on average) were 25% off, and 100% had the right sign. So rev-vdW-DF2 missed our pass mark (0.2 eV and 25%, with differences under 50% off and 85% right in sign). Trends between faces are barely tested. No measured case had a halogen, a precursor or a large ligand, or was on Mo or a compound. In all 26 whole reactions that were checked against tabulated enthalpies (of metal halides, carbonyls and RuO₄), all four methods put the way from the gaseous precursor to the film too far uphill, by a mean 1.6 to 1.9 eV a molecule (47% to 57% of the mean size). Their spread doesn't show this error, and how it's shared among the steps is unknown."], "members": [{"member": "Pt(111)", "rev-vdW-DF2": -3.57, "r²SCAN+rVV10": -4.24, "optB88-vdW": -3.69, "RPBE": -2.23}, {"member": "PtSi(011)", "note": "In DFT 2 of its 4 starts didn't stay whole, and the lowest of those became PtF* + 4 F*, so this minimum may be a high and short-lived one, whose energy is no guide to how strongly the face binds it.", "rev-vdW-DF2": -6.39, "r²SCAN+rVV10": -7.06, "optB88-vdW": -6.52, "RPBE": -5.24}], "agreement": {"margin": 0.05, "all methods but RPBE": {"on_each_member's_sign": {"agree": 2, "disagree": 0}, "on_each_pair's_order": {"agree": 1, "disagree": 0}}, "all methods": {"on_each_member's_sign": {"agree": 2, "disagree": 0}, "on_each_pair's_order": {"agree": 1, "disagree": 0}}, "r²SCAN+rVV10 against rev-vdW-DF2": {"on_each_member's_sign": {"agree": 2, "disagree": 0}, "on_each_pair's_order": {"agree": 1, "disagree": 0}, "mean_difference": -0.67, "mean_absolute_difference_as_percent_of_the_mean_size": 13.5, "mean_absolute_difference_in_changes_between_members_as_percent_of_their_mean_size": 0.0}, "optB88-vdW against rev-vdW-DF2": {"on_each_member's_sign": {"agree": 2, "disagree": 0}, "on_each_pair's_order": {"agree": 1, "disagree": 0}, "mean_difference": -0.125, "mean_absolute_difference_as_percent_of_the_mean_size": 2.5, "mean_absolute_difference_in_changes_between_members_as_percent_of_their_mean_size": 0.4}, "RPBE against rev-vdW-DF2": {"on_each_member's_sign": {"agree": 2, "disagree": 0}, "on_each_pair's_order": {"agree": 1, "disagree": 0}, "mean_difference": 1.24, "mean_absolute_difference_as_percent_of_the_mean_size": 25.0, "mean_absolute_difference_in_changes_between_members_as_percent_of_their_mean_size": 6.7}}}]}